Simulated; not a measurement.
{"formula": "ZnS", "space_group": "P6_3mc", "property": "point defect", "of": {"defect": "interstitial Zn"}, "method": {"name": "DD-RSH-CAM supercell at one k-point, with the atoms relaxed from where r²SCAN left them after a search in PBEsol, and corrected for its size, with r²SCAN's changes of energy in a larger supercell of 96 atoms", "program": "VASP 6.6.1, with our DFT code for the band gap and the permittivities, and pydefect 0.10.1 for the correction", "known_error": "This sort of defect wasn't checked systematically, but donors' levels deeper than 0.1 eV were 0.4 eV from measured ones on average, and anion vacancies' 0.2 eV; those tests had no larger supercell and no relaxation in the hybrid."}, "notes": ["Charges from +2 to 0 were calculated, in a supercell of 48 atoms whose images lie 9.8 Å apart. There, at one mean-value k-point, away from Γ, VASP relaxed nine defect structures with PBEsol, and then, with r²SCAN, the best at each charge that the defect held. A relaxation stops, often at its first step in the second functional, once it is predicted to gain under 4 meV more in the first or 8 meV in the second, and that gain is counted. One that runs out of steps may have up to 50 meV left. The size correction (after Kumagai and Oba) uses a static permittivity of 8.2 to 8.8 by axis.", "Each charge's spin was chosen at a k-point that splits degenerate levels, and in PBEsol unless another came close there, so a higher one may be the true one. Only the nearest neighbours are listed, so longer bonds may be left out.", "The remaining notes are on the crystal's structure and ground state.", "The gap in r²SCAN is typically 20 to 30% too narrow, by our tests."], "caution": "Some of these results are doubtful; see the notes after them.", "values": {"host_band_gap_eV": 4.15, "stable_charges": [2, 1, 0], "further_charges_may_be_stable": true, "transition_levels": [{"charges": "+2/+1", "above_valence_band_eV": 2.54, "below_conduction_band_eV": 1.61}, {"charges": "+1/0", "above_valence_band_eV": 3.03, "below_conduction_band_eV": 1.12}], "capture_of_a_carrier": {"charge_before": 1, "captures": "hole", "zero_phonon_line_eV": 2.54, "relaxation_energy_eV": 0.74, "mean_phonon_energy_meV": 31, "huang_rhys_factor": 23.6, "classical_barrier_to_nonradiative_capture_eV": 1.09, "emission_peak_if_radiative_eV": 1.8, "emission_width_at_300_K_eV": 0.49}}, "structure": {"cell": {"a": 3.806, "c": 6.245}, "sites": [["Zn", "2b", "1/3", "2/3", 0], ["S", "2b", "1/3", "2/3", 0.3743]], "relaxed_in": "r²SCAN", "starting_structure": "a measured one from the Crystallography Open Database"}, "ground_state": {"method": "r²SCAN", "program": "our DFT code", "energy_above_hull_meV_per_atom": 0, "magnetic_order": "none"}, "notes_on_the_results": {"notes": ["VASP then relaxed the perfect cell and three of the defect's structures in DD-RSH-CAM, on the same lattice. The perfect cell's atoms hardly moved. The valence-band top is the perfect cell's highest level, moved by r²SCAN's step from its k-point to the true top, and the gap of 4.2 eV is DD-RSH-CAM's by our DFT code. DD-RSH-CAM's share of exact exchange falls from 100% at short range to 19% at long range, which is the inverse of the crystal's electronic permittivity, and is half way between at 0.4 Å.", "With r²SCAN, VASP also relaxed the states that are stable or nearly so in a larger supercell, of 96 atoms whose images lie 12.5 Å apart, and corrected them likewise. That changed their energies by +0.04 eV at +2, −0.04 eV at +1 and −0.03 eV at 0. DD-RSH-CAM wasn't run in that cell, and its energies at those charges are given the same changes.", "As the Fermi level rises through the gap, the defect's charge goes from +2 to +1, then 0. (+2/+1) lies 2.54 eV above the valence-band top and 1.61 eV below the conduction-band bottom. (+1/0) lies 3.03 eV above the valence-band top and 1.12 eV below the conduction-band bottom. No negative state was found to be stable in the gap.", "Counting from the valence-band top, the study from r²SCAN's energies, in HSE06's gap of 3.4 eV, has (+2/+1) at 1.89 eV; (+1/0) at 2.38 eV. That puts (+2/+1) 1.54 eV and (+1/0) 1.05 eV below HSE06's conduction-band bottom.", "At a charge of +2, it has 6 S at 2.38 to 2.90 Å and 3 Zn at 2.77 Å. At a charge of +1, with one unpaired electron and 47% of the atoms' spin on one Zn, it has 3 S at 2.47 Å and 6 Zn at 2.61 to 2.95 Å. At a charge of 0, it has 6 Zn at 2.54 to 2.93 Å and 6 S at 2.56 to 3.09 Å.", "The defect's own relaxation in DD-RSH-CAM gained 0.23 eV at +2, 0.07 eV at +1 and 0.13 eV at 0.", "At a charge of +1 the defect can capture a hole from the valence-band top, which frees 2.54 eV. The atoms then move, by 3.7 amu^½ Å in mass-weighted distance, and give 0.74 eV to phonons, so the emission peaks at 1.80 eV. Of that relaxation, 0.26 eV is the correction for the cell's size, mostly for the ions' polarisation beyond it. The motion and its forces are only those within the cell. By the forces that set off that motion, the phonons' mean energy is 31 meV, and so the Huang–Rhys factor is 24. That makes the band 0.36 eV wide at half its height in the cold, and 0.49 eV at 300 K. The two states' parabolas cross 1.1 eV up, which is the classical barrier to capture without light. Any error in DD-RSH-CAM's gap passes into these energies. Stiff modes rule the phonons' mean energy, so the Huang–Rhys factor is a lower bound. This hybrid's light wasn't checked against measurement.", "No run was made at a negative charge, since the search stops where PBEsol shows no level of the defect's own for more electrons, so such a state isn't ruled out.", "Another form of this crystal is 3 meV per atom lower, so this one may be unstable to a distortion that this supercell can't hold."]}, "run_times": {"this_property": ["Our DFT code, r²SCAN DFPT permittivity and Born charges with their ground state (4 atoms, 245 k-points, further k-points of its own for the field's response): 11 s on 4 vCPUs (Intel Xeon 6975P-C).", "Our DFT code, RPA@r²SCAN dielectric matrix at one q-point with its ground state (4 atoms, 2×2×2 k-mesh, 703 empty bands, 150 eV screening cutoff): 4 s on 4 vCPUs (AMD EPYC).", "Our DFT code, DD-RSH-CAM single point (4 atoms, 144 k-points): 20 s on 16 vCPUs (AMD EPYC).", "Our DFT code, r²SCAN single point (4 atoms, 144 k-points): 4 s on 4 vCPUs (Intel Xeon 6975P-C).", "Our DFT code, HSE06 single point (4 atoms, 144 k-points): 5 s on 16 vCPUs (AMD EPYC).", "Our DFT code, r²SCAN single point with band energies (4 atoms, 320 k-points, bands at 4 k-points): 2 s on 4 vCPUs (AMD EPYC 9R45).", "Our DFT code, r²SCAN DFPT Γ-point phonons, permittivity and Born charges with their ground state (4 atoms, 245 k-points, further k-points of its own for the field's response): 39 s on 4 vCPUs (Intel Xeon Platinum 8488C).", "pydefect, finite-size charge corrections, 14 runs: 2 to 3 s each on 4 vCPUs (AMD EPYC), summing to 34 s.", "Its runs, timed or not, include those on the perfect crystal, and the semilocal search for the defect's structures."]}}